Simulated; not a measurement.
{"formula": "YPd2B2C", "space_group": "I4/mmm", "property": "surface energy and work function", "of": {"face": "(0 0 1)", "terminations": ["YC, with B at 1.47 Å beneath it as cut", "B, with 2 Pd at 1.23 Å beneath it as cut"]}, "method": {"name": "r²SCAN on a slab", "program": "dft", "known_error": "In our r²SCAN tests, work functions were 0.2 eV too low on average and up to 0.7 (37 faces of 16 crystals), and five elements' mean surface energies within 21% of measurement; compounds' are untested."}, "notes": ["The surface stress is rough: in our test on one face of a metal, it went from 0.8 to 1.9 N/m with the mesh and the thickness.", "The cut breaks 28.4 Y–B (3.03 Å), 28.4 Y–Pd (3.29 Å) and 7.1 B–C (1.47 Å) bonds per nm², for the two new faces together.", "The slab's two sides differ, so its energy and stress are their means, and any pair of numbers is in the order of the terminations.", "The slab is bare and stoichiometric. A learned potential (PET-OMat) chose its cut and starting positions, from which r²SCAN relaxed it, with its middle held. A reconstruction may have been missed, and no other thickness was tried."], "values": {"mean_surface_energy_J_per_m2": 1.93, "work_function_eV": [3.1, 5.47], "mean_tensile_surface_stress_averaged_over_directions_N_per_m": 0.7, "outer_atoms_move_out_from_slab_middle_A": [{"Y": -0.11, "C": 0.05}, {"B": -0.34}]}, "structure": {"cell": {"a": 3.751, "c": 10.798}, "sites": [["Y", "2a", 0, 0, 0], ["Pd", "4d", 0, 0.5, 0.25], ["B", "4e", 0, 0, 0.3638], ["C", "2b", 0, 0, 0.5]], "relaxed_in": "r²SCAN", "starting_structure": "a calculated one from the Materials Cloud three-dimensional crystals database, as copied in the data set Massive Atomic Diversity", "slab": {"atoms": 18, "thickness_A": 16.2, "surface_cell": {"a": 3.75, "b": 3.75, "gamma": 90.0}}}, "ground_state": {"method": "r²SCAN", "program": "dft", "energy_above_hull_meV_per_atom": 64, "magnetic_order": "none"}, "notes_on_the_results": {"notes": ["Another cut of this face gives 1.91 J/m²."]}, "run_times": {"this_property": ["The learned potential PET-OMat, first guess at the structure, which DFT may not use (6 atoms): 9 s on 4 vCPUs (Intel Xeon).", "The learned potential PET-OMat, screening and relaxations of candidate slabs, 3 runs (at most 112 atoms): from 34 s (1 face) to 3.8 min (13 faces) on 16 vCPUs (Intel Xeon), summing to 5.1 min.", "r²SCAN relaxation in a fixed cell, 5 runs (cell with vacuum): from 17 s (18 atoms, 100 k-points, 4 steps) to 74 s (48 atoms, 30 k-points, 6 steps) on 16 vCPUs (AMD EPYC), summing to 3.1 min.", "r²SCAN single point, 6 runs: from 16 s (18 atoms, 225 k-points, cell with vacuum) to 72 s (48 atoms, 72 k-points, cell with vacuum) on 16 vCPUs (AMD EPYC), summing to 3.9 min.", "r²SCAN single point, 3 runs (6 atoms): from 50 s (2,925 k-points) to 86 s (2,772 k-points) on 4 vCPUs (AMD EPYC), summing to 3.5 min.", "Together these used 3.5 vCPU-hours.", "These runs were for 5 cuts of its faces together."]}}